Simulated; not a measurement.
{"property": "capture of carriers at a defect's level", "host": "hexagonal La₂O₃", "formula": "La2O3", "space_group": "P-3m1", "defect": "N on a site of O", "symbol": "N_O", "level": "(+4/+3)", "method": "Every value is calculated by DFT, and not measured, in our plane-wave PAW DFT code. Each is under its method's name: the screened hybrid HSE06; DD-r²SCAN, which is r²SCAN with a share of 1/ε∞ = 0.225 of unscreened exact exchange; the middle-range hybrid HISS; or plain r²SCAN, whose gap is too narrow. The cell has 120 sites, on r²SCAN's lattice, with one mean-value k-point and smooth cutoffs centred on 510 eV (HSE06 and HISS) and 540 eV (DD-r²SCAN and r²SCAN). Each charge's start came from a search of many sites, shapes and spins in r²SCAN and HSE06, on an earlier build. HSE06 relaxed those starts. To find two states that a downhill path joins, one charge's structure is then given the other charge and relaxed. Each method relaxed both states at those spins, and followed each along the line through the minima, with closed shells kept unpolarised. Lower electronic states were searched for at both minima's structures, and not at the other points. The points take a looser SCF tolerance than the default, which moved a test's energy by under 0.2 meV. Where the carrier leaves its orbital on the defect, the difference of the two curves is extended as a straight line. Levels have Kumagai and Oba's correction (Phys. Rev. B 89, 195205), and count from that method's own band edges. The ions beyond the cell are added, as a second vibration that a point charge displaces, to the relaxation energies, Huang–Rhys factors, light, barriers and cross-sections. Cross-sections follow Alkauskas, Yan and Van de Walle (Phys. Rev. B 90, 075202), on each method's anharmonic curves. All take HSE06's electron–phonon coupling with the bands within 26 meV of the edge, uncorrected for the cell's charge, and a point charge's Sommerfeld factor at HSE06's harmonic mean mass. That analysis is by our own code. There is no spin–orbit coupling, dispersion term, vibrational entropy or narrowing of the gap by vibrations.", "lab_check": {"result": "This kind missed most of the marks that were set before it was compared with measurements. Only its levels passed. The figures are HSE06's, mostly for Si, Ge and GaN, and no gate oxide or silicon nitride was checked.", "levels": "Passed in HSE06 and DD-r²SCAN, and missed in the other two. 55 of 57 were found, and missed by 0.13 eV on average (10% of the gap), and by up to 0.67. DD-r²SCAN's missed by 0.13, HISS's by 0.18 and r²SCAN's by 0.28. Differences within a host missed by 0.14 eV, which is 90% of their mean size, though those over 0.2 eV had the right sign in 93% of pairs. The only three in oxides (Ga₂O₃ and ZnO) were all about 0.4 eV too shallow (34 to 71% of their depth). HSE06's gaps of GaN and AlN are 8% too narrow, and the other hybrids' 5 to 16% too wide. Oxides' gaps may be further off.", "relaxation_energies": "Missed. 20 were too large by 0.17 eV on average (53% of the measured mean), as an offset and not a factor, and the other hybrids' were larger still. In GaN about 0.07 eV of that comes from how the measured ones are defined. Changes within a host were good to 28%, and those over 0.1 eV had the right sign in 96% of pairs. Ten phonon energies were 37% too low, largely as they leave out the ions beyond the cell.", "light": "Missed. All 16 energies were too low, by 0.45 eV on average (17%; DD-r²SCAN's missed by 12% and HISS's by 11%) and by up to 1.3 in ZnO, though changes over 0.2 eV within a host all had the right sign. Ten widths in GaN were within 11% on average, but their order was unreliable.", "cross_sections": "Missed badly. 30 of 44 got a value. The 16 that release under three times their relaxation energy were off by a median factor of 10, and by up to 10⁵. The other 14 were off by a median factor of about 6,000, and by up to 10¹⁰ or more, nearly all too low, as were all 7 at attractive centres.", "barriers": "Missed. The cross-sections' own had a value for only 11, which missed by 0.02 eV on average, or as much as their size. Of the 16 classical barriers on the curves, 8 were under 0.1 eV, and the rest were 0.12 to 2.3 eV. So a high barrier or a small cross-section here doesn't show that the real capture is slow."}, "known_error": "A random sample, of 69 levels of 25 defects, was repeated in HSE06 in a cell about twice as large, at one k-point. In gaps over 2 eV the levels moved by 0.3% of the gap on average, the relaxation energies by 1.5% of their mean and the barriers by 5% of theirs. In narrower gaps those were 1.3%, 7% and 27%, the last mostly in a few cases. Cross-sections typically moved under twofold, but at worst by over 10⁵ (in Ge). By the later, fuller set of those repeats, about one in nine distances between the minima, and one in seven Huang–Rhys factors, moved by 10% or more. Searching 26 crossings in all coordinates changed their barriers by about 20% of their mean, and lowered 5 by over 0.1 eV. In a small cell, VASP's HSE06 repeated 172 sums of the two relaxation energies to 0.3% of their mean in the wider gaps, and to 0.5% in the narrower. In one more it ended in another electronic state, and was 55% higher. A barrier that rests on an extended curve is rough. Searching 61 defects again, with three times the random moves, found a lower state at 7 of their 183 stable charges (4%).", "definitions": "Q is the mass-weighted distance along the straight line from the higher charge's minimum (x = 0) to the lower's (x = 1). A charge's relaxation energy is its energy at the other's structure above its own minimum. Its phonon energy is from the cell's curvature along Q about that minimum, and its Huang–Rhys factor counts the phonons in its relaxation. A barrier on the curves is the least classical energy at which the two states meet, with the carrier at its band's edge. Tunnelling or a crossing off the line can make a real activation energy far lower, and a repulsive centre's field adds to it. Marcus's is (released − λ)²/4λ, for the mean relaxation energy λ, where the two are within twofold. A capture is inverted if it releases more than the final charge's relaxation energy. Light's energies are vertical ones, between the level and that band's edge. They're given where they lie in the gap and both charges keep the carrier on the defect, and don't show that it glows. A width is at half height, for a Gaussian. It takes one vibration along the line for all those in the cell, and so is narrower than they would give wherever soft and stiff ones both take part. A cross-section is for direct capture by many phonons alone, into one final structure, and is the coefficient over √(3kT/m), with the density-of-states mass. It leaves out capture through excited or hydrogen-like states, other vibrations, Auger capture and light, so a real one can be far larger. The carrier is taken to be in its band, though many oxides trap holes by themselves. A host's atom between the sites, with an empty site beside it, has sometimes just swung aside by about 1 Å, with its bonds whole. A small v is a vacancy.", "notes_with_values_in_HSE06_unless_they_name_another_method": ["In this host HSE06 traps a hole with no defect, about 0.29 eV from its band's edge. So a defect binds one only by as much as its level is deeper than that.", "Some of these results are doubtful; see the notes after them."], "band_gap_eV": {"HSE06": 5.24, "DD-r²SCAN": 6.03, "HISS": 5.89, "r²SCAN": 4.23}, "level_above_valence_band_eV": {"HSE06": 0.18, "DD-r²SCAN": 0.7, "HISS": 0.72}, "distance_between_the_minima_u½Å": {"HSE06": 3.63, "DD-r²SCAN": 3.61, "HISS": 3.66}, "longest_move_of_an_atom_Å": {"HSE06": 0.11, "DD-r²SCAN": 0.11, "HISS": 0.11}, "part_of_each_relaxation_energy_from_ions_beyond_the_cell_eV": 0.31, "states": [{"charge": 4, "net_spin_μB": 1, "structure_in_HSE06": "One N lies on a 6-fold site of O, with 1 O at 1.24 Å and 6 La at 2.73 to 3.16 Å. A 4-fold site of O is empty, 3.38 Å from the N. Of the host's other atoms, these have drawn apart: La–O from 2.73 to 3.60 Å and La–O from 2.73 to 3.65 Å.", "relaxation_is_a_rough_one_from_an_extended_curve_in": "HSE06", "relaxation_energy_eV": {"HSE06": 0.93, "DD-r²SCAN": 1.02, "HISS": 1.1}, "phonon_energy_meV": {"HSE06": 21, "DD-r²SCAN": 22, "HISS": 22}, "Huang_Rhys_factor": {"HSE06": 35.0, "DD-r²SCAN": 37.0, "HISS": 40.0}}, {"charge": 3, "net_spin_μB": 2, "structure_in_HSE06": "One N lies on a 6-fold site of O, with 1 O at 1.24 Å and 6 La at 2.73 to 3.13 Å. A 4-fold site of O is empty, 3.37 Å from the N. Of the host's other atoms, these have drawn apart: La–O from 2.73 to 3.61 Å and La–O from 2.73 to 3.63 Å.", "relaxation_energy_eV": {"HSE06": 1.07, "DD-r²SCAN": 1.11, "HISS": 1.16}, "phonon_energy_meV": {"HSE06": 22, "DD-r²SCAN": 23, "HISS": 23}, "Huang_Rhys_factor": {"HSE06": 39.0, "DD-r²SCAN": 40.0, "HISS": 41.0}}], "electron_capture": {"reaction": "N_O(+4) + e⁻ → N_O(+3)", "centre": "attractive", "energy_released_eV": {"HSE06": 5.06, "DD-r²SCAN": 5.33, "HISS": 5.17}, "barrier_rests_on_an_extended_curve_in": "HSE06, DD-r²SCAN and HISS", "barrier_on_the_curves_eV": {"HSE06": "over 2.5", "DD-r²SCAN": "over 2.5", "HISS": "over 2.5"}, "Marcus's_barrier_eV": {"HSE06": "over 2.5", "DD-r²SCAN": "over 2.5", "HISS": "over 2.5"}, "emitted_light_eV": {"HSE06": 3.99, "DD-r²SCAN": 4.22, "HISS": 4.02}, "its_width_at_0_K_eV": {"HSE06": 0.45, "DD-r²SCAN": 0.46, "HISS": 0.47}, "doubts_on_the_cross_section": "In HSE06 the capture releases over three times its relaxation energy, where one vibration gives far too little, and other routes usually take over. The coupling along the line is very weak, as it is where symmetry forbids it, so other vibrations, or a band just past the edge, may carry the capture. An attractive centre often captures much faster through its hydrogen-like states.", "direct_multiphonon_cross_section_at_300_K_cm²": {"HSE06": "under 1e-24", "DD-r²SCAN": "under 1e-24", "HISS": "under 1e-24"}, "in_HSE06": {"coupling_eV_per_u½Å": 0.002, "coupling_taken_at": "N_O(+4)", "Sommerfeld_factor_at_300_K": 25.0}}, "hole_capture": {"reaction": "N_O(+3) + h⁺ → N_O(+4)", "centre": "repulsive", "energy_released_eV": {"HSE06": 0.18, "DD-r²SCAN": 0.7, "HISS": 0.72}, "barrier_on_the_curves_eV": {"DD-r²SCAN": 0.03, "HISS": 0.04}, "Marcus's_barrier_eV": {"HSE06": 0.17, "DD-r²SCAN": 0.03, "HISS": 0.04}, "absorbed_light_that_frees_the_carrier_eV": {"HSE06": 1.25, "DD-r²SCAN": 1.82, "HISS": 1.87}, "doubts_on_the_cross_section": "The coupling along the line is very weak, as it is where symmetry forbids it, so other vibrations, or a band just past the edge, may carry the capture. A point charge overstates the repulsion of so heavy or weakly screened a carrier.", "direct_multiphonon_cross_section_at_300_K_cm²": {"HSE06": 5.5e-24, "DD-r²SCAN": 1.8e-21, "HISS": 1.4e-21}, "its_range_among_the_hybrids_in_decades": 2.5, "in_HSE06": {"coupling_eV_per_u½Å": 0.0019, "coupling_taken_at": "N_O(+4)", "Sommerfeld_factor_at_300_K": 3.3e-05, "coefficient_at_300_K_cm³_per_s": 4.3e-17, "cross_section_cm²": {"150 K": "under 1e-24", "450 K": 1.3e-22}, "its_activation_energy_near_300_K_eV": 0.23}}, "agreement_between_methods": {"the_level_lies": {"in the gap's lower half": "HSE06, DD-r²SCAN and HISS"}, "the_lower_barrier_on_the_curves_is": {"the hole's": "HSE06, DD-r²SCAN and HISS"}, "the_electron's_capture_is": {"inverted": "HSE06, DD-r²SCAN and HISS"}, "the_hole's_capture_is": {"not inverted": "HSE06, DD-r²SCAN and HISS"}, "range_of_λ_among_the_hybrids_as_percent_of_its_mean": 12}, "atoms_in_HSE06": {"orbital_that_takes_the_carrier": "By Löwdin's projections at x = 0.5 and one k-point, which can make like atoms differ, it has 72% on O7 (mostly p), and 90% on the half of the atoms that is furthest from the defect.", "bonds_and_near_distances_that_change_most_Å_from_+4_to_+3": ["O7–La11 2.762 → 2.631", "O7–La10 2.788 → 2.667", "La9–O7 2.838 → 2.735", "La8–O7 2.868 → 2.773", "La12–O7 2.837 → 2.764", "La10–O8 2.304 → 2.377"], "columns": "atom | place at x = 0, in Å from the defect's middle | move to x = 1, in Å | moments at x = 0 and 1, in μB | Bader charges likewise", "nearest_atoms": ["N1 | -1.09 0.62 1.13 | 0.01 0.01 -0.01 | 1.10 1.10 | -0.14 -0.14", "O1 | -0.16 0.10 0.49 | 0.01 0.00 0.00 | 0.55 0.55 | -0.72 -0.73", "La1 | 3.14 -1.81 -0.34 | 0.02 0.01 -0.02 | 0.00 0.00 | 2.13 2.12", "O2 | 2.86 -1.66 -2.71 | 0.03 0.01 -0.01 | 0.00 0.00 | -1.40 -1.41", "La2 | 1.29 1.94 -0.46 | -0.02 0.01 0.00 | 0.03 0.03 | 2.12 2.11", "La3 | -1.06 -2.06 -0.46 | 0.01 0.00 0.01 | 0.03 0.03 | 2.12 2.11", "O3 | 1.16 1.52 -2.77 | -0.01 0.01 0.00 | 0.00 0.00 | -1.41 -1.41", "La4 | 1.08 -0.61 -3.84 | 0.02 0.01 0.01 | 0.00 0.00 | 2.13 2.13", "O4 | -0.75 -1.74 -2.79 | 0.01 0.00 0.01 | 0.00 0.00 | -1.41 -1.41", "La5 | -2.94 1.73 -0.55 | -0.01 -0.02 0.00 | 0.05 0.05 | 2.14 2.13", "La6 | -2.99 -0.63 2.69 | 0.02 -0.02 -0.03 | 0.05 0.05 | 2.13 2.13", "La7 | -0.88 2.91 2.63 | -0.03 -0.01 0.03 | 0.05 0.05 | 2.13 2.13", "O5 | 2.90 0.46 0.81 | 0.00 0.01 0.01 | 0.01 0.01 | -1.46 -1.46", "O6 | 1.02 -2.71 0.84 | 0.03 0.01 -0.03 | 0.01 0.01 | -1.46 -1.46", "La8 | 4.88 -0.68 -3.51 | 0.09 0.05 -0.03 | -0.01 0.00 | 2.15 2.15", "La9 | 9.07 1.70 -6.58 | -0.09 -0.07 0.02 | -0.01 0.00 | 2.15 2.15", "La10 | 6.93 -1.86 -6.58 | 0.01 0.11 0.03 | -0.01 0.00 | 2.15 2.15", "O7 | 6.97 0.50 -5.10 | -0.02 0.00 -0.03 | -0.82 0.00 | -0.88 -1.46", "La11 | 5.00 1.69 -6.62 | 0.08 -0.05 0.03 | -0.01 0.00 | 2.15 2.15", "O8 | 6.92 -4.07 -7.24 | 0.00 0.03 0.02 | -0.01 0.00 | -1.39 -1.40", "La12 | 7.00 2.88 -3.55 | -0.01 -0.09 -0.02 | -0.01 0.00 | 2.14 2.15"]}, "curves_in_HSE06": {"columns": "x | Q in u½Å | the cell's energy in eV above its own minimum, of N_O(+4) | of N_O(+3). Brackets mark a point that the curve leaves out, as one charge's electrons are changing their state there or before it, and a dash one that wasn't obtained.", "points": ["-1.91 | -6.92 | 2.601 | (4.945)", "-1.40 | -5.09 | 1.401 | (3.777)", "-0.92 | -3.35 | 0.603 | 2.767", "-0.45 | -1.65 | 0.145 | 1.597", "0.00 | 0.00 | 0.000 | 0.763", "0.25 | 0.91 | 0.043 | 0.431", "0.50 | 1.82 | 0.169 | 0.193", "0.75 | 2.73 | 0.363 | 0.048", "1.00 | 3.63 | (0.460) | 0.000", "1.43 | 5.18 | (0.605) | 0.143", "1.87 | 6.80 | (1.039) | 0.605", "2.32 | 8.43 | – | 1.405", "2.78 | 10.12 | – | 2.606"]}, "host_crystal": {"primitive_cell_Å": ["3.9352 0.0000 0.0000", "-1.9676 3.4080 0.0000", "0.0000 0.0000 6.1270"], "supercell_matrix": [[2, 4, 0], [2, -2, 0], [-1, -2, -2]], "nearest_image_Å": 13.6, "means_over_directions_in_r²SCAN": {"optical_permittivity": 4.45, "static_permittivity": 26.2, "mean_longitudinal_optical_phonon_meV": 64}, "masses_of_one_band_and_valley_in_HSE06": {"electron": {"density_of_states": 1.0, "harmonic_mean": 1.0}, "hole": {"density_of_states": 2.3, "harmonic_mean": 1.9}}}, "notes_on_the_results": {"notes_with_values_in_HSE06_unless_they_name_another_method": ["This N_O(+4) lies 1.53 eV above the lowest that was found at that charge, and so is metastable. The level between the two charges' lowest states is at 1.70 eV from the valence band's edge.", "N_O(+4) has opposed moments, and may be a broken-symmetry stand-in for its true spin state.", "N_O(+3) is never the lowest charge (a negative U), by at least 0.05 eV: +4 and +2 are equal at 1.65 eV from the valence band's edge.", "In HSE06 N_O(+3) changes its electronic state on the way to the conduction band, probably as its remaining hole hops to the carrier's atom. Its curve is extended from before that change.", "In r²SCAN a carrier spread over the cell on relaxing, so there are no values.", "With no defect, this host traps two holes in HSE06 as an O–O bond, and this level is little deeper than that, if at all. "]}, "run_times": ["HSE06 relaxation and search for lower electronic states in our DFT code, 4 runs (120 atoms): 24 to 65 s each on one H100.", "HSE06 in our DFT code: both charges' relaxations, the points of both curves, and the searches for lower electronic states (120 atoms): 235 s on one H100.", "HSE06 relaxation of the perfect supercell, and band edges in the primitive cell, in our DFT code (120 atoms): 19 s on one H200.", "HSE06 electron–phonon couplings with the band edges in our DFT code (120 atoms): 155 s on one H100.", "DD-r²SCAN in our DFT code: both charges' relaxations, the points of both curves, and the searches for lower electronic states (120 atoms): 405 s on one H100.", "DD-r²SCAN relaxation of the perfect supercell, and band edges in the primitive cell, in our DFT code (120 atoms): 19 s on one H200.", "HISS in our DFT code: both charges' relaxations, the points of both curves, and the searches for lower electronic states (120 atoms): 381 s on one H100.", "HISS relaxation of the perfect supercell, and band edges in the primitive cell, in our DFT code (120 atoms): 31 s on one H200.", "r²SCAN in our DFT code: both charges' relaxations, the points of both curves, and the searches for lower electronic states (120 atoms): 1,045 s on 32 vCPUs (AMD EPYC 9755).", "r²SCAN relaxation of the perfect supercell, and band edges in the primitive cell, in our DFT code (120 atoms): 18 s on 32 vCPUs (AMD EPYC)."]}